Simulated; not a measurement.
{"what": "the Ti 2p and O 1s XPS lines at a defect", "defect": "Ti in place of Si", "place": "2.6 Å from the electrode's outer plane at interface 1", "stack": "amorphous SiO₂ between Ru(0001) electrodes with 1.1 more O per nm²", "series": ["XPS lines: Impurities in place of the oxide's cation at interface 1, in a stack of amorphous SiO₂ between Ru(0001) electrodes with 1.1 more O per nm², by the element", "XPS lines: Ti in place of the oxide's cation at the interface, for amorphous SiO₂ between electrodes, by the electrode"], "model": "The clean cell has 185 atoms and an area of 95 Å², with sides of 9.8 and 9.8 Å. It repeats the electrode and the oxide with no vacuum, so it's a shorted capacitor with two interfaces, whose outer planes of metal are 21.1 Å apart. The electrode is 5 atomic planes of hcp Ru(0001). It has r²SCAN's lattice. The oxide has 1 O atom beyond its formula for each interface. The learned potential PET-MAD melted the oxide and cooled it over 19 ps to its bulk's density, with springs that kept the electrode whole, the silica fully bonded and the layers from mixing. r²SCAN took the lowest of 2 such stacks, tried 14 local disturbances on it (none of the last round lowered it by over 0.06 eV), and relaxed its atoms and period. A later switch of two bonds lowered it by 0.7 eV, and is included. It is one model, and a real interface has many structures. A barrier comes from a straight line through the oxide's inner potentials, extended towards the metal, though in a glass they can bend. ", "method": "XPS binding energies by ΔSCF in VASP 6.6.1, with plane waves to 420 eV and PAW potentials, in the meta-GGA r²SCAN, the meta-GGA LAK and the GGA PBEsol, each self-consistent. A binding energy is the total energy with one core electron taken from one atom, less the ground state's, with the atoms held. The valence electrons relax about the hole. The hole is spherical and has no spin, and the other core electrons are frozen, so there are no multiplets, spin–orbit splittings, satellites or widths. The structures were relaxed beforehand in our DFT code's r²SCAN. The runs have the one k-point (¼, ¼, 0), 0.2 eV of Gaussian smearing and no spin. The electron goes to the Fermi level, so the cell stays neutral. The hole's periodic images are removed by this study's own model of a Gaussian charge between grounded plates, with the oxide's calculated optical permittivity. The metal's electrons screen the hole, partly on its own atom, whose gain is counted in the bands within about 1 eV of the Fermi level. Holes are made only in the metal and within about 5.5 Å of it, since in so small a cell a further one and its images can pull the oxide's conduction band down to the Fermi level. The defect has the lowest form that a search found near its site, from starts that were built by rule or proposed by learned potentials. It's named as it was built, and its bonds show what it became. Only a few of the added and near atoms have a hole. Most near ones were picked for a bond to an added atom or for the largest change of their potential in our DFT code, so they aren't typical. The Fermi level sets its charge. Its own images are removed by that model too, with the static permittivity and a charge that is fitted to the far atoms' levels. The PAW files are O, Ru_sv, Si_GW and Ti_sv. Where mixing didn't settle, a run went on by direct minimisation, and any error from FEXCP is that first try's.", "known_errors": "Against measurements, this study's HSE06 values (r²SCAN's at metals) were off on average by 0.32 eV (28.4%) in 55 shifts of atoms at interfaces or defects (with the right sign in 50 of the 51 of 0.3 eV or more), 0.33 eV (12.1%) in 16 shifts between layers (with the right sign in 16 of the 16 of 0.3 eV or more) and 0.42 eV (42% of a typical shift of 1 eV) in 38 lines counted from another element's or from a metal's Fermi level. Our marks are 25% with nine right signs in ten for each of the first two groups, and 0.5 eV for the third. By those, the first misses. Without GeO₂'s values, whose miss led us to change Ge's PAW file, the first group was 0.29 eV (26.6%) off, and the first misses. 49 more measured values have no calculated one. A measured peak's assignment to a bonding is itself often inferred, and some were measured on another shell, as Ga's and Ge's 3d. Of the shifts in the first two groups, O's 12 were 0.50 eV (32.1%) off. As a test of the frozen core, HSE06's shifts between gas molecules were set against all-electron ΔSCF in PySCF: Ti 2p was, in one shift, 0.29 eV (7%) too large; O 1s was, on average over 15 shifts, 0.02 eV (1%) off. The oxide's binding energies include this model's interface dipole, and are probably too high: against 18 measurements, such stacks' barriers for electrons in our DFT code's HSE06 were 0.8 eV off on average (25%) with oxidised interfaces and 1.3 eV (42%) with stoichiometric ones, mostly too low. In r²SCAN, in two stacks on Ru, a 4 × 4 mesh of k-points lowered the metal's line by 0.12 to 0.13 eV, which can be most of a metal atom's shift, and six of the oxide's by up to 0.06 eV (6% of a shift of 1 eV). In four stacks, twice the area moved eight of the oxide's lines by −0.07 to +0.12 eV. It raised most those whose hole draws part of an electron into the oxide, as happens where the barrier is low. ", "notes": ["A hole within 3.5 Å of the metal can take much of an electron from it. Its value is then that of this well-screened state, which lies up to about 1 eV under the poorly screened one, may hold only part of the line's intensity, and doesn't count in a mean line. That is so in r²SCAN, LAK and PBEsol for Ti186 with the defect."], "conventions": "A shift is positive where the binding energy is higher, and counts from a layer's mean line in the clean stack: O 1s from that of the amorphous SiO₂. A mean line is that of the layer's regular inner atoms, with their mean initial state and the mean screening of up to three of them. In the oxide they are those 3 to 5.5 Å from the metal, which screens them more than it would a thick film, and so unevenly that this zero is uncertain by a few tenths of an eV. A shift's initial-state part is that of the core's Kohn–Sham level in the ground state, and its final-state part is the rest, which comes from how the hole is screened. Each binding energy is calculated as a difference from the same line in a gas, and put on an absolute scale by the measured Ti 2p₃/₂ at 465.4 eV in TiCl₄ (as given in Kahk, Faraday Discuss., 236, 364, 2022) and O 1s at 539.9 eV in H₂O (as given in Huang, J. Chem. Theory Comput., 20, 7990, 2024). A shift uses no measured value. Bader charges are our DFT code's, in r²SCAN, without the hole. Atoms keep their numbers in the clean stack. A depth counts from the plane that divides two layers, which an interface's own atoms can lie on either side of. Added atoms follow the last. A change is an atom's binding energy with the defect, less its own in the clean stack. Places in Å count from the defect's centre, with z across the layers.", "mean_lines_of_the_clean_stack": [{"line": "O 1s", "layer": "amorphous SiO₂", "inner_atoms": 19, "of_which_a_hole_counts_in_the_mean": 3, "shift_eV": "the zero", "standard_deviation_of_their_initial_state_shifts_in_PBEsol_eV": 0.19, "part of the line that is screening by the other layers, in the continuum model, eV": -0.68}], "the_same_atoms_in_the_clean_stack": [{"atom": "O139", "place": "3.4 Å into the amorphous SiO₂ from the electrode's outer plane at interface 1", "bonds_angstrom": {"Si122": 1.608, "Si127": 1.638}, "bond_angles_degrees": [149], "bader_charge": -1.69, "O 1s shift, eV": {"PBEsol": -0.09}, "parts_of_PBEsol's_shift_eV": {"initial_state": -0.11, "final_state": 0.02}, "O 1s binding energy from the Fermi level, eV": {"r²SCAN": 532.14, "PBEsol": 532.15}, "its_gain_of_electrons_with_the_hole_in_r²SCAN": 0.0}, {"atom": "O184", "place": "3.8 Å into the amorphous SiO₂ from the electrode's outer plane at interface 1", "bonds_angstrom": {"Si104": 1.601, "Si127": 1.621}, "bond_angles_degrees": [157], "bader_charge": -1.68, "O 1s shift, eV": {"PBEsol": -0.09}, "parts_of_PBEsol's_shift_eV": {"initial_state": -0.2, "final_state": 0.11}, "O 1s binding energy from the Fermi level, eV": {"r²SCAN": 532.13, "LAK": 532.22, "PBEsol": 532.14}, "its_gain_of_electrons_with_the_hole_in_r²SCAN": 0.0}], "with_the_defect": [{"place": "2.6 Å into the amorphous SiO₂ from the electrode's outer plane at interface 1", "new_bonds_angstrom": {"Ru73–O165": 2.23, "O139–Ti186": 1.85, "O165–Ti186": 1.89, "O181–Ti186": 1.77, "O184–Ti186": 1.82}, "atoms_with_a_hole": [{"atom": "Ti186", "which": "added", "place": "2.6 Å into the amorphous SiO₂ from the electrode's outer plane at interface 1", "bonds_angstrom": {"O181": 1.771, "O184": 1.82, "O139": 1.849, "O165": 1.885}, "bader_charge": 2.24, "Ti 2p₃/₂ binding energy from the Fermi level, eV": {"r²SCAN": 456.3, "LAK": 456.23, "PBEsol": 456.53}, "its_gain_of_electrons_with_the_hole_in_r²SCAN": 0.66}, {"atom": "O139", "which": "bonded to the added Ti", "place": "3.4 Å into the amorphous SiO₂ from the electrode's outer plane at interface 1", "bonds_angstrom": {"Si122": 1.602, "Ti186": 1.849}, "bond_angles_degrees": [140], "bader_charge": -1.47, "parts_of_PBEsol's_shift_eV": {"initial_state": -0.58, "final_state": -0.81}, "O 1s binding energy from the Fermi level, eV": {"r²SCAN": 530.79, "LAK": 530.88, "PBEsol": 530.84}, "its_gain_of_electrons_with_the_hole_in_r²SCAN": 0.0, "change_eV": {"r²SCAN": -1.35, "LAK": -1.35, "PBEsol": -1.31}, "parts_of_PBEsol's_change_eV": {"initial_state": -0.47, "final_state": -0.84}}, {"atom": "O184", "which": "bonded to the added Ti", "place": "3.8 Å into the amorphous SiO₂ from the electrode's outer plane at interface 1", "bonds_angstrom": {"Si104": 1.598, "Ti186": 1.82}, "bond_angles_degrees": [155], "bader_charge": -1.45, "parts_of_PBEsol's_shift_eV": {"initial_state": -0.59, "final_state": -0.8}, "O 1s binding energy from the Fermi level, eV": {"r²SCAN": 530.78, "LAK": 530.87, "PBEsol": 530.84}, "its_gain_of_electrons_with_the_hole_in_r²SCAN": 0.0, "change_eV": {"r²SCAN": -1.35, "LAK": -1.34, "PBEsol": -1.3}, "parts_of_PBEsol's_change_eV": {"initial_state": -0.39, "final_state": -0.91}}], "near_atoms_angstrom": {"Ti186": [0.0, 0.0, 0.0], "O181": [0.05, -1.64, -0.68], "O184": [-1.41, 0.04, 1.15], "O139": [1.64, 0.34, 0.77], "O165": [-0.51, 1.41, -1.15], "Ru70": [0.88, 1.1, -2.7], "Ru71": [-1.58, -2.64], "Ru74": [-1.7, 0.47, -2.68], "Si122": [2.38, 0.22, 2.19], "Si104": [-2.5, 0.76, 2.08], "O86": [1.2, 3.3], "O113": [-2.64, 2.34, 1.63], "Ru67": [2.82, -0.88, -2.67], "Ru73": [-0.96, 2.99, -2.65], "O94": [-1.98, 0.68, 3.6], "O88": [3.43, -1.03, 2.21], "Ru75": [-2.51, -2.22, -2.67]}, "PBEsol's initial-state changes of the near atoms' lines, with no hole, eV": {"O181 1s": 0.42, "O184 1s": -0.39, "O139 1s": -0.47, "O165 1s": 0.53, "Ru70 3d": -0.06, "Ru71 3d": -0.04, "Ru74 3d": -0.01, "Si122 2p": -0.38, "Si104 2p": -0.36, "O86 1s": -0.15, "O113 1s": -0.15, "Ru67 3d": -0.01, "Ru73 3d": 0.06, "O94 1s": -0.11, "O88 1s": -0.21, "Ru75 3d": -0.03}}], "agreement_of_the_functionals_on_the_changes": {"margin": 0.1, "all methods": {"on_each_atom's_sign": {"agree": 2, "disagree": 0}, "on_each_pair's_order": {"agree": 0, "disagree": 0, "too_close_to_tell": 1}}, "LAK against r²SCAN": {"on_each_atom's_sign": {"agree": 2, "disagree": 0}, "on_each_pair's_order": {"agree": 0, "disagree": 0, "too_close_to_tell": 1}, "mean_difference": 0.005, "mean_absolute_difference_as_percent_of_the_mean_size": 0.4, "mean_absolute_difference_in_changes_between_atoms_as_percent_of_their_mean_size": null}, "PBEsol against r²SCAN": {"on_each_atom's_sign": {"agree": 2, "disagree": 0}, "on_each_pair's_order": {"agree": 0, "disagree": 0, "too_close_to_tell": 1}, "mean_difference": 0.045, "mean_absolute_difference_as_percent_of_the_mean_size": 3.3, "mean_absolute_difference_in_changes_between_atoms_as_percent_of_their_mean_size": null}}, "median minutes for one hole on 32 CPUs, with each functional starting from the last one's orbitals": {"PBEsol": 8.8, "r²SCAN": 5.0, "LAK": 8.5}, "run_times": ["single points of the ground state in VASP, in PBEsol, then r²SCAN, then LAK, 2 runs (185 atoms): 1,344 to 3,720 s each on 32 vCPUs (AMD EPYC, Intel Xeon).", "single points with a core hole in VASP, in PBEsol, then r²SCAN, then LAK, 7 runs (185 atoms): 1,087 to 2,530 s each on 32 vCPUs (AMD EPYC, Intel Xeon)."]}